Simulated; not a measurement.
{"formula": "NiPdTe6", "space_group": "R-3", "property": "Bader charges", "method": {"name": "r²SCAN+rVV10, with Bader's analysis of the density", "program": "our DFT code", "known_error": "In our tests on over 100 crystals, our DFT code's and VASP's mean charges of an element differed by 0.01 e in the median, and by about 0.3 e at most, in perchlorates, where our DFT code's match a calculation with all the electrons."}, "notes": ["A Bader charge is not an oxidation state: in a salt it's usually smaller, and in an alloy it also counts how the atoms share the space.", "Our own script averages the atoms' charges, and gives any maximum of the density on a bond between two like atoms of a non-metal or metalloid to those atoms.", "Electrons between the atoms, as in an electride, count as an atom's unless the density has a maximum there.", "The values leave out spin–orbit coupling."], "values": {"mean_charges_e": {"Ni": 0.06, "Pd": -0.19, "Te": 0.02}, "mean_basin_volumes_Å3": {"Ni": 12.7, "Pd": 18.4, "Te": 27.7}}, "structure": {"cell": {"a": 6.584, "c": 15.762}, "sites": [["Ni", "3a", 0, 0, 0], ["Pd", "3b", 0, 0, 0.5], ["Te", "18f", 0.0143, 0.3118, 0.7493]], "relaxed_in": "r²SCAN+rVV10", "starting_structure": "a calculated one from the Alexandria database"}, "ground_state": {"method": "r²SCAN+rVV10", "program": "our DFT code", "energy_above_hull_meV_per_atom": 98, "magnetic_order": "none"}, "run_times": {"this_property": ["Our DFT code, r²SCAN+rVV10 single point with Bader charges (8 atoms, 8×8×8 k-mesh): 15 s on 16 vCPUs (AMD EPYC)."]}}